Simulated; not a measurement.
{"formula": "SrCaBiSbO6", "space_group": "P222", "property": "relaxed structure and formation energy", "method": {"name": "r²SCAN", "program": "dft", "known_error": "On oxides and halides in our tests, it missed measured formation enthalpies by 0.07 eV per atom and volumes by 1% on average. Its competing phases and elements may have used any of our builds. Put on one zero, their energies agreed within 0.13 meV per atom in nine of ten, but about one magnetic run in fifty ended in another state."}, "notes": ["The values with spin–orbit coupling rest on a further run, with no atom moved. All the others leave it out. In our tests on four compounds of Pb, formation energies lay 0.12 eV per atom below measured enthalpies on average without the coupling, and 0.03 below with it.", "The hull is built from a list of measured and predicted phases of these elements, in the same method. Most of those were relaxed by a learned potential and then loosely by DFT, which in a few left the potential's cell as it was.", "Without spin–orbit coupling, which lowers free atoms of Tl, Pb, Bi and Po, the cohesive energy is too high.", "A label such as Sr1 counts that element's sites, in the structure's order.", "With spin–orbit coupling a gap in r²SCAN is usually too narrow, so it needn't be nearer the real one than the gap without."], "caution": "Some of these results are doubtful; see the notes after them.", "structure": {"cell": {"a": 8.337, "b": 8.335, "c": 8.292}, "sites": [["Sr", "1a", 0, 0, 0], ["Sr", "1b", 0.5, 0, 0], ["Sr", "1d", 0, 0, 0.5], ["Sr", "1h", 0.5, 0.5, 0.5], ["Ca", "1c", 0, 0.5, 0], ["Ca", "1e", 0.5, 0.5, 0], ["Ca", "1f", 0.5, 0, 0.5], ["Ca", "1g", 0, 0.5, 0.5], ["Bi", "4u", 0.2501, 0.2544, 0.7489], ["Sb", "4u", 0.2487, 0.2557, 0.2508], ["O", "4u", 0.0174, 0.2273, 0.3042], ["O", "4u", 0.2224, 0.4846, 0.3172], ["O", "4u", 0.3098, 0.2023, 0.4783], ["O", "4u", 0.1927, 0.3051, 0.022], ["O", "4u", 0.2662, 0.0251, 0.1939], ["O", "4u", 0.4777, 0.2971, 0.1966]], "relaxed_in": "r²SCAN", "before_relaxation": {"source": "a calculated one from the Materials Project", "space_group": "P222", "cell": {"a": 8.433, "b": 8.44, "c": 8.443}, "sites": [["Sr", "1a", 0, 0, 0], ["Sr", "1b", 0.5, 0, 0], ["Sr", "1d", 0, 0, 0.5], ["Sr", "1h", 0.5, 0.5, 0.5], ["Ca", "1c", 0, 0.5, 0], ["Ca", "1e", 0.5, 0.5, 0], ["Ca", "1f", 0.5, 0, 0.5], ["Ca", "1g", 0, 0.5, 0.5], ["Bi", "4u", 0.2495, 0.2533, 0.7497], ["Sb", "4u", 0.25, 0.2527, 0.2505], ["O", "4u", 0.0195, 0.2159, 0.2008], ["O", "4u", 0.1945, 0.4816, 0.2966], ["O", "4u", 0.2164, 0.2032, 0.4829], ["O", "4u", 0.293, 0.3085, 0.0216], ["O", "4u", 0.294, 0.0201, 0.2143], ["O", "4u", 0.4818, 0.2865, 0.2973]]}}, "values": {"formation_energy_eV_per_atom": -2.201, "energy_above_hull_meV_per_atom": 69, "cohesive_energy_eV_per_atom": 4.78, "band_gap_eV": 2.6, "gap_is_direct": false, "least_direct_gap_eV": 3.11, "density_g_per_cm3": 6.39, "volume_Å3_per_atom": 14.4, "magnetic_order": "none", "formation_energy_with_spin_orbit_eV_per_atom": -2.145, "band_gap_with_spin_orbit_eV": 2.23, "least_direct_gap_with_spin_orbit_eV": 2.72, "dimensions_of_bonding": 3, "is_polar": false, "nearest_neighbours_Å": {"Sb–O": 1.99, "Bi–O": 2.26, "Ca–O": 2.29, "Sr–O": 2.5}, "neighbours": {"Sr1": "12 O (4 at 2.75, 4 at 3.01 and 4 at 3.16 Å) [distorted SrO₁₂ icosahedron]", "Sr2": "8 O (4 at 2.53 and 4 at 2.97 Å) [distorted SrO₈ cube]", "Sr3": "8 O (4 at 2.50 and 4 at 3.09 Å) [4 more O at 3.38 Å]", "Sr4": "12 O (4 at 2.77, 4 at 2.95 and 4 at 3.04 Å) [SrO₁₂ icosahedron]", "Ca1 and Ca3": "8 O (4 at 2.29 to 2.32 and 4 at 3.21 to 3.22 Å) [more O from 3.40 Å]", "Ca2": "8 O (4 at 2.36 and 4 at 3.04 Å) [4 more O at 3.51 Å]", "Ca4": "8 O (4 at 2.40 and 4 at 2.80 Å) [distorted CaO₈ cube]", "Bi": "6 O at 2.26 to 2.38 Å [BiO₆ octahedron, angles 87 to 93°]", "Sb": "6 O (3 at 1.99 and 3 at 2.00 Å) [SbO₆ octahedron]", "O1": "1 Sb at 1.99 Å, 1 Bi at 2.28 Å, 2 Sr at 2.50 and 3.16 Å and 1 Ca at 2.80 Å", "O2 and O4": "1 Sb at 2.00 Å, 1 Bi at 2.26 to 2.35 Å, 2 Ca (1 at 2.29 to 2.40 and 1 at 3.04 to 3.22 Å) and 1 Sr at 2.77 to 3.01 Å", "O3 and O6": "1 Sb at 1.99 to 2.00 Å, 1 Ca at 2.32 to 2.36 Å, 1 Bi at 2.34 Å and 2 Sr at 2.95 to 3.09 Å", "O5": "1 Sb at 1.99 Å, 1 Bi at 2.38 Å, 2 Sr at 2.53 and 2.75 Å and 1 Ca at 3.21 Å"}, "shortest_distances_of_other_pairs_Å": {"Ca–Sb": 3.57, "Sr–Bi": 3.58, "Ca–Bi": 3.58, "Sr–Sb": 3.58}, "lowest_mixture_of_other_formulas": [{"formula": "Sr3CaSb2O9", "space_group": "P2_1/c", "share_of_atoms": 0.375, "formation_energy_eV_per_atom": -2.582, "structure_is_by_analogy": true}, {"formula": "CaBi2O4", "space_group": "C2/c", "share_of_atoms": 0.35, "formation_energy_eV_per_atom": -1.875, "structure_is_from": "the Materials Project"}, {"formula": "Ca2Sb2O7", "space_group": "Imma", "share_of_atoms": 0.138, "formation_energy_eV_per_atom": -2.36, "structure_is_from": "the Materials Project"}, {"formula": "Sr2Sb2O7", "space_group": "Imma", "share_of_atoms": 0.138, "formation_energy_eV_per_atom": -2.335, "structure_is_from": "the Materials Project"}], "energy_above_that_mixture_meV_per_atom": 69}, "notes_on_the_results": {"notes": ["DFT reaches this structure both by itself and after a learned potential has taken the relaxation's first steps. No distortion of lower symmetry was looked for, except any that an order of spins or orbitals brings, so the crystal may be unstable against one.", "The crystal's relaxation moved far from the starting structure.", "Through its 12 O, Sr1 shares faces with 4 Bi and 4 Sb, edges with 4 Sr and 2 Ca, and corners with 12 Ca. Through their 8 O, Sr2 and Sr3 each share edges with 2 Sr, 4 Ca, 4 Bi and 4 Sb, and corners with 4 Sr. Through its 12 O, Sr4 shares faces with 4 Bi and 4 Sb, edges with 6 Ca, and corners with 8 Sr and 4 Ca. Through its 8 O, Ca1 shares edges with 2 Sr, 4 Ca, 4 Bi and 4 Sb, and corners with 4 Sr. Through their 8 O, Ca2 and Ca4 each share edges with 4 Sr, 2 Ca, 4 Bi and 4 Sb, and corners with 4 Sr. Through its 8 O, Ca3 shares edges with 6 Sr, 4 Bi and 4 Sb, and corners with 4 Sr. Through its 6 O, Bi shares faces with 2 Sr, edges with 2 Sr and 4 Ca, and corners with 6 Sb. Through its 6 O, Sb shares faces with 2 Sr, edges with 2 Sr and 4 Ca, and corners with 6 Bi.", "The formation energy is relative to fcc Sr (ferromagnetic in r²SCAN, unlike the real metal; the moments lower that metal by about 8 meV per Sr atom), fcc Ca, rhombohedral Bi, rhombohedral Sb and O₂ molecules.", "Learned potentials relaxed some other structures of this formula and put them higher, and DFT didn't calculate them, so one may still be lower.", "No moments survive from a start with parallel spins.", "The band gap is indirect, from Γ to the zone-boundary point k = (0.5, 0.5, 0.5). The least direct gap lies at the zone-boundary point k = (0.5, 0.5, 0.5). Here k is in the reciprocal axes of the conventional cell.", "Its band edges weren't searched for again with spin–orbit coupling, so its gap with that may be too wide.", "Without spin–orbit coupling, a wide gap in r²SCAN of an oxide of Bi is typically within about 10% of the measured edge of absorption."]}, "run_times": {"relaxation_and_ground_state": ["The learned potential PET-MAD, first guess at the structure, which DFT may not use (40 atoms): 18 s on 4 vCPUs (Intel Xeon).", "r²SCAN single point, 3 runs (40 atoms): from 24 s to 59 s (both of those: 3×3×3 k-mesh, spin-polarised) on 16 vCPUs, summing to 1.9 min.", "r²SCAN single point (40 atoms, 3×3×3 k-mesh): 75 s on 4 vCPUs (Intel Xeon).", "r²SCAN relaxation, 2 runs (40 atoms, 3×3×3 k-mesh): 18 s (5 steps) and 32 s (12 steps) on 16 vCPUs (AMD EPYC).", "r²SCAN single point with band energies, 3 runs (40 atoms, 3×3×3 k-mesh): from 16 s (bands at 10 k-points) to 68 s (bands at 42 k-points) on 16 vCPUs, summing to 1.8 min.", "r²SCAN+SOC single point with band energies (40 atoms, 3×3×3 k-mesh, bands at 13 k-points): 57 s on 16 vCPUs (AMD EPYC).", "Together these used 94 vCPU-minutes."]}}